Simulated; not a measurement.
{"formula": "C16H12Cl3FeN2O2", "space_group": "P-1", "property": "relaxed structure and formation energy", "method": {"name": "r²SCAN+rVV10", "program": "dft", "known_error": "On molecular and organic crystals with hydrogen in our tests, none with a Hubbard U, it put 14 formation energies 0.1 eV per atom below their measured enthalpies, and made volumes 5% too small, on average. Its competing phases and elements may have used any of our builds. Put on one zero, their energies agreed within 0.13 meV per atom in nine of ten, but about one magnetic run in fifty ended in another state."}, "notes": ["The hull is built from a list of measured and predicted phases of these elements, in the same method. Most of those were relaxed by a learned potential and then loosely by DFT, which in a few left the potential's cell as it was.", "In our tests the cohesive energies of 22 transition metals missed by 0.4 eV per atom on average, and a compound carries its elements' errors in proportion.", "The formation energy leaves out zero-point energy, which matters with so much hydrogen.", "The cohesive energy is relative to free atoms, and not to free molecules.", "An organic compound can lie far above the hull and still keep, since its bonds change only over high barriers.", "The groups are judged by their atoms' distances, and leave out bonds to metals.", "A label such as N1 counts that element's sites, in the structure's order.", "Our list of phases has no other structure of this formula, so none was compared.", "Its gap is called direct or indirect in the zone of the magnetic cell, which is twice as large as the crystal's primitive cell and folds its bands.", "Without a U, the gap in r²SCAN+rVV10 of a compound with moments on an open d shell can be several times too narrow.", "r²SCAN+rVV10 can choose the wrong magnetic order, or give one to a crystal that really has none."], "caution": "Some of these results are doubtful; see the notes after them.", "structure": {"cell": {"a": 7.074, "b": 9.173, "c": 13.011, "alpha": 106.41, "beta": 100.18, "gamma": 95.03}, "sites": [["N", "2i", 0.1265, 0.2819, 0.0528], ["N", "2i", 0.1631, 0.2159, 0.8468], ["H", "2i", 0.0505, 0.3777, 0.5445], ["H", "2i", 0.1378, 0.4577, 0.1936], ["H", "2i", 0.119, 0.4906, 0.7211], ["H", "2i", 0.2018, 0.3008, 0.3846], ["H", "2i", 0.1526, 0.4479, 0.919], ["H", "2i", 0.3311, 0.0509, 0.572], ["H", "2i", 0.3224, 0.2341, 0.7323], ["H", "2i", 0.3584, 0.4627, 0.0959], ["H", "2i", 0.4136, 0.2741, 0.0377], ["H", "2i", 0.385, 0.4063, 0.8947], ["H", "2i", 0.4085, 0.1582, 0.2422], ["H", "2i", 0.4643, 1.0197, 0.9006], ["Fe", "2i", 0.0355, 0.8954, 0.0856], ["C", "2i", 0.0004, 0.2667, 0.4837], ["C", "2i", 0.0201, 0.0821, 0.3117], ["C", "2i", 0.0578, 0.3495, 0.1357], ["C", "2i", 0.0852, 0.224, 0.3941], ["C", "2i", 0.1228, 0.7061, 0.842], ["C", "2i", 0.1328, 0.0179, 0.6743], ["C", "2i", 0.15, 0.8324, 0.5044], ["C", "2i", 0.196, 0.6062, 0.7606], ["C", "2i", 0.2152, 0.9735, 0.5816], ["C", "2i", 0.2109, 0.164, 0.7536], ["C", "2i", 0.2221, 0.8574, 0.8948], ["C", "2i", 0.2559, 0.3659, 0.9198], ["C", "2i", 0.3046, 0.3511, 0.0346], ["C", "2i", 0.3638, 0.6545, 0.7319], ["C", "2i", 0.3897, 0.9033, 0.8622], ["C", "2i", 0.4606, 0.8037, 0.7813], ["O", "2i", 0.0987, 0.0483, 0.226], ["O", "2i", 0.1534, 0.958, 0.9699], ["Cl", "2i", 0.2491, 0.7782, 0.3885], ["Cl", "2i", 0.2811, 0.752, 0.1179], ["Cl", "2i", 0.4556, 0.5263, 0.6332]], "relaxed_in": "r²SCAN+rVV10", "before_relaxation": {"source": "a measured one from the Crystallography Open Database", "space_group": "P-1", "cell": {"a": 7.332, "b": 9.132, "c": 13.161, "alpha": 105.93, "beta": 95.41, "gamma": 96.75}, "sites": [["N", "2i", 0.1212, 0.2804, 0.0481], ["N", "2i", 0.176, 0.2067, 0.8461], ["H", "2i", 0.0602, 0.354, 0.5305], ["H", "2i", 0.127, 0.4301, 0.1804], ["H", "2i", 0.1328, 0.5121, 0.7271], ["H", "2i", 0.1903, 0.284, 0.3762], ["H", "2i", 0.2024, 0.4363, 0.9117], ["H", "2i", 0.3101, 0.0267, 0.5676], ["H", "2i", 0.3172, 0.2093, 0.7333], ["H", "2i", 0.3457, 0.4428, 0.0772], ["H", "2i", 0.3911, 0.2742, 0.0334], ["H", "2i", 0.3931, 0.3779, 0.8917], ["H", "2i", 0.4223, 0.171, 0.2374], ["H", "2i", 0.4572, 0.9978, 0.8952], ["Fe", "2i", 0.0301, 0.8968, 0.0831], ["C", "2i", 0.011, 0.2625, 0.4786], ["C", "2i", 0.0165, 0.0849, 0.3052], ["C", "2i", 0.0557, 0.3439, 0.1319], ["C", "2i", 0.0883, 0.2208, 0.3858], ["C", "2i", 0.1241, 0.7096, 0.8428], ["C", "2i", 0.1358, 0.0095, 0.6767], ["C", "2i", 0.138, 0.8295, 0.5046], ["C", "2i", 0.1982, 0.6095, 0.7619], ["C", "2i", 0.2103, 0.964, 0.58], ["C", "2i", 0.2209, 0.1519, 0.7532], ["C", "2i", 0.2245, 0.8586, 0.8944], ["C", "2i", 0.2742, 0.3546, 0.9149], ["C", "2i", 0.3014, 0.3423, 0.027], ["C", "2i", 0.3671, 0.6541, 0.7335], ["C", "2i", 0.3915, 0.9, 0.8625], ["C", "2i", 0.4643, 0.799, 0.7827], ["O", "2i", 0.0915, 0.0516, 0.216], ["O", "2i", 0.1534, 0.962, 0.9694], ["Cl", "2i", 0.2292, 0.7764, 0.3845], ["Cl", "2i", 0.2508, 0.7462, 0.1112], ["Cl", "2i", 0.4589, 0.5242, 0.6368]]}}, "values": {"formation_energy_eV_per_atom": -0.192, "energy_above_hull_meV_per_atom": 280, "cohesive_energy_eV_per_atom": 5.07, "band_gap_eV": 1.3, "gap_is_direct": true, "least_direct_gap_eV": 1.3, "density_g_per_cm3": 1.8, "volume_Å3_per_atom": 10.95, "magnetic_order": "antiferromagnetic", "kind_of_order_is_decided_in_this_method": true, "net_moment_μB_per_formula_unit": 0.0, "covalent_groups_of_non_metals_per_formula_unit": {"C16H12Cl2N2O2": 1}, "dimensions_of_bonding": 0, "is_polar": false, "nearest_neighbours_Å": {"H–C": 1.08, "N–C": 1.28, "C–O": 1.31, "C–C": 1.38, "C–Cl": 1.74, "Fe–O": 1.91, "Fe–Cl": 2.32}, "neighbours": {"N1 and N2": "2 C (1 at 1.28 to 1.29 and 1 at 1.45 Å) (119 to 120° apart) and 1 Fe at 2.12 Å", "H1, H2, H3, H4, H5, H6, H7, H8, H9, H10, H11 and H12": "1 C at 1.08 to 1.10 Å", "Fe": "3 O (1 at 1.91, 1 at 2.04 and 1 at 2.15 Å), 2 N at 2.12 Å and 1 Cl at 2.32 Å [FeO₃N₂Cl octahedron, uneven bonds, angles 75 to 113°]", "C1, C4, C8, C9, C15 and C16": "1 H at 1.08 Å and 2 C at 1.38 to 1.41 Å (C–C–C 119 to 121°)", "C2 and C11": "1 O at 1.31 to 1.33 Å and 2 C at 1.40 to 1.43 Å", "C3 and C10": "1 H at 1.10 Å, 1 N at 1.28 to 1.29 Å and 1 C at 1.43 to 1.44 Å (N–C–C 124 to 125°)", "C5 and C6": "3 C at 1.40 to 1.44 Å", "C7 and C14": "2 C at 1.38 to 1.40 Å (120 to 121° apart) and 1 Cl at 1.74 Å", "C12 and C13": "2 H at 1.09 Å (109 to 110° apart), 1 N at 1.45 Å and 1 C at 1.52 Å (N–C–C 106 to 107°)", "O1": "1 C at 1.31 Å and 1 Fe at 1.91 Å (C–O–Fe 135°)", "O2": "1 C at 1.33 Å and 2 Fe at 2.04 and 2.15 Å", "Cl1 and Cl3": "1 C at 1.74 Å", "Cl2": "1 Fe at 2.32 Å"}, "shortest_distances_of_other_pairs_Å": {"Fe–Fe": 3.33}, "lowest_mixture_of_other_formulas": [{"formula": "C", "share_of_atoms": 0.435}, {"formula": "NH4Cl", "space_group": "P-43m", "share_of_atoms": 0.333, "formation_energy_eV_per_atom": -0.706, "structure_is_from": "the Materials Project"}, {"formula": "FeCl2·2H2O", "space_group": "C2/m", "share_of_atoms": 0.083, "formation_energy_eV_per_atom": -1.12, "structure_is_from": "the Materials Project"}, {"formula": "FeCl2·4H2O", "space_group": "P2_1/c", "share_of_atoms": 0.069, "formation_energy_eV_per_atom": -1.102, "structure_is_from": "Alexandria"}, {"formula": "CH4", "space_group": "I-43m", "share_of_atoms": 0.046, "formation_energy_eV_per_atom": -0.258, "structure_is_from": "the Materials Project"}, {"formula": "Fe3O4", "space_group": "Fd-3m", "share_of_atoms": 0.032, "formation_energy_eV_per_atom": -1.677, "structure_is_from": "the Materials Project"}], "energy_above_that_mixture_meV_per_atom": 280}, "measured": ["Measured at 296 K: a = 7.332 Å, b = 9.132 Å, c = 13.161 Å, α = 105.93°, β = 95.41° and γ = 96.75° (Fuentealba et al., Zeitschrift für Kristallographie - New Crystal Structures, 2016; COD 8107117). The relaxed volume is 5.5% smaller. In the measured cell, the relaxed fractional coordinates put every atom but H within 0.23 Å of its measured place, and every H within 0.41 Å. A measured place of H is often rough, above all where it was found with X-rays, which hardly see H and put it too near the atom that it is bonded to."], "notes_on_the_results": {"notes": ["DFT reaches this structure both by itself and after a learned potential has taken the relaxation's first steps. No distortion of lower symmetry was looked for, except any that an order of spins or orbitals brings, so the crystal may be unstable against one.", "Some of its opposed spins lie within one molecule or ion, so they may only be paired there, with no long-range order.", "Its volume ends 5% smaller than in the measured structure from which it began. The calculation leaves out thermal and zero-point expansion.", "Through its 2 N, 3 O and 1 Cl, Fe shares an edge with 1 Fe. That count leaves out C.", "The strongest bonds, judged by their lengths, form separate Fe₂C₃₂O₄N₄H₂₄Cl₆ groups, and the shortest contact between those is H–H at 2.05 Å. Between atoms other than H it is C–O at 3.32 Å.", "The formation energy is relative to N₂ molecules, H₂ molecules, ferromagnetic bcc Fe, graphite, O₂ molecules and Cl₂ molecules."]}, "run_times": {"relaxation_and_ground_state": ["The learned potential PET-OMat, first guess at the structure, which DFT may not use (72 atoms): 36 s on 4 vCPUs (Intel Xeon).", "r²SCAN+rVV10 single point, 31 runs: from 6 s (72 atoms, 12 k-points, light settings) to 54 s (72 atoms, 12 k-points, spin-polarised, light settings) on 16 vCPUs, summing to 14 min.", "r²SCAN+rVV10 relaxation, 12 runs: from 26 s (72 atoms, 12 k-points, spin-polarised, 2 steps) to 3.8 min (144 atoms, 36 k-points, spin-polarised, 2 steps) on 16 vCPUs, summing to 18 min.", "r²SCAN+rVV10 single point with band energies, 2 runs (144 atoms, 36 k-points, spin-polarised): 4.7 min (bands at 31 k-points) and 7.3 min (bands at 80 k-points) on 16 vCPUs (Intel Xeon).", "Together these used 12 vCPU-hours."]}}